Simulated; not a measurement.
{"formula": "KAsSe2", "space_group": "Cc", "property": "relaxed structure and ground state", "method": {"name": "r²SCAN+rVV10", "program": "dft", "in_general": "The crystal is relaxed with density functional theory in a plane-wave PAW code, using r²SCAN+rVV10, with spin. That is r²SCAN, a meta-GGA functional, with the nonlocal rVV10 term for dispersion forces. DFT starts from a learned potential's guess (PET-MAD or PET-OMat) where that lies near the starting structure, and from the starting structure too where the guess goes far. A few collinear magnetic orders are tried wherever a moment survives, and the relaxation keeps the starting symmetry unless such an order lowers it. All this is at 0 K, for perfectly ordered crystals, without zero-point energy, spin–orbit coupling or a Hubbard U.", "caveats": ["It is sometimes given in P1, a subgroup of this structure's Cc."]}, "structure": {"cell": {"a": 7.72, "b": 10.449, "c": 12.673, "beta": 108.74}, "sites": [["K", "4a", 0, 0.028, 0], ["K", "4a", 0.0606, 0.2808, 0.7653], ["As", "4a", 0.014, 0.4275, 0.4419], ["As", "4a", 0.0683, 0.3412, 0.173], ["Se", "4a", 0.3057, 0.4881, 0.2085], ["Se", "4a", 0.3557, 0.2259, 0.004], ["Se", "4a", 0.3409, 0.0529, 0.7416], ["Se", "4a", 0.3773, 0.1285, 0.4764]], "relaxed_in": "r²SCAN+rVV10", "starting_structure": "a calculated one from the Materials Project", "before_relaxation": {"space_group": "Cc", "cell": {"a": 7.836, "b": 10.796, "c": 12.763, "beta": 107.81}, "sites": [["K", "4a", 0, 0.014, 0], ["K", "4a", 0.0596, 0.2744, 0.7615], ["As", "4a", 0.0119, 0.4261, 0.4442], ["As", "4a", 0.0746, 0.3511, 0.1783], ["Se", "4a", 0.3071, 0.4932, 0.2112], ["Se", "4a", 0.3431, 0.2189, 0.0012], ["Se", "4a", 0.3488, 0.0459, 0.7471], ["Se", "4a", 0.3921, 0.1241, 0.4842]]}}, "values": {"volume_Å3_per_atom": 30.25, "density_g_per_cm3": 3.73, "formation_energy_eV_per_atom": -0.713, "cohesive_energy_eV_per_atom": 3.06, "band_gap_eV": 1.77, "least_direct_gap_eV": 1.87, "magnetic_order": "none"}, "measured": ["Measured at an unlisted temperature: a = 7.750 Å, b = 10.576 Å, c = 12.627 Å and β = 107.87° (Sheldrick and Häusler, Zeitschrift für anorganische und allgemeine Chemie 561, 139, 1988; COD 1540955). The relaxed volume is 1.7% smaller. In the measured cell, the relaxed fractional coordinates put every atom within 0.12 Å of its measured place."], "notes_on_the_results": {"notes": ["Relaxed KAsSe₂: space group Cc, 16 atoms in the primitive cell, 30.25 Å³ per atom, 3.73 g/cm³", "Neighbours: K1 has 7 Se at 3.35 to 3.70 Å and 2 As at 3.61 and 3.88 Å [1 more As at 4.29 Å]. K2 has 7 Se at 3.18 to 3.53 Å and 2 As at 3.82 and 3.87 Å [2 more As at 4.12 Å]. As1 has 3 Se (1 at 2.30, 1 at 2.45 and 1 at 2.47 Å) and 1 K at 3.61 Å. As2 has 3 Se (1 at 2.32, 1 at 2.46 and 1 at 2.47 Å) and 2 K at 3.82 and 3.88 Å. Se1 and Se2 have 1 As at 2.30 to 2.32 Å and 4 K at 3.18 to 3.52 Å. Se3 and Se4 have 2 As at 2.45 to 2.47 Å (97 to 98° apart) and 3 K at 3.27 to 3.70 Å.", "Formation energy: −0.713 eV per atom, from bcc K (space group Im-3m), grey As (space group R-3m) and trigonal Se (space group P3_121).", "Magnetism: no moments survive from a start with parallel spins.", "Band gap (r²SCAN+rVV10): 1.77 eV, indirect, from a point near k = (0, 0.35, 0) to a point near k = (0.05, 1, −0.21). The least direct gap is 1.87 eV, at a point near k = (0.05, 1, −0.23). Here k is in the reciprocal axes of the conventional cell."]}, "run_times": {"this_calculation": ["The learned potential PET-MAD, first guess at the structure, which DFT may not use (16 atoms): 12 s on 4 vCPUs (Intel Xeon).", "r²SCAN+rVV10 single point, 2 runs (16 atoms): 9 s (24 k-points, spin-polarised) and 14 s (75 k-points) on 16 vCPUs (AMD EPYC).", "r²SCAN+rVV10 relaxation (16 atoms, 24 k-points, 8 steps): 12 s on 16 vCPUs (AMD EPYC).", "r²SCAN+rVV10 single point with band energies, 3 runs (16 atoms, 24 k-points): from 17 s (bands at 58 k-points) to 23 s (bands at 10 k-points) on 16 vCPUs (AMD EPYC), summing to 59 s.", "Together these used 26 vCPU-minutes."]}}